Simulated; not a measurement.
{"formula": "NiP3O9", "space_group": "Pccn", "property": "orbital make-up of the electronic states", "method": {"name": "r²SCAN+U (U = 2.4 eV on Ni), with Löwdin's projections of the states", "program": "our DFT code", "known_error": "In our tests on eleven compounds of Cr to Ni, VASP's U, which acts on other orbitals than our DFT code's, gave the d states 1 to 9 points more of the valence edge, in one made the lowest empty state another band's, and moved the d states' centre up by up to 0.4 eV and the anion's p down by up to 0.6 in the five where those were compared, while another choice of orbitals often changes a share by 10 to 60% of itself."}, "notes": ["Our DFT code projects the states on free atoms' orbitals, made orthogonal by Löwdin's method, and our own script averages over energy, so counts and shares are approximate.", "A shell's centre is the mean energy of the middle 80% of its filled states, over all its element's atoms, and its marks are the means around their 10% and 90% points. Its count includes its share of the bonds, so a formally empty shell has one too.", "Energies are from the valence-band top, and states are counted down to −12 eV. A shell may have gaps between its marks, so its centre is a mean and needn't be a level. Weight in a distant band can pull a mark far out, and the centre too.", "The U lowers the filled states of the shell that it acts on and raises the empty ones, so these figures depend on its size.", "The shares of the highest filled and the lowest empty state are means over any states that are degenerate with them. Those within 0.3 eV can differ, since a flatter band nearby can outweigh that state.", "The rest of the states lies in shells that aren't named, such as most elements' outer s, or in no orbital, as between the atoms. Most metals' empty p shells aren't projected on, so their neighbours' counts and shares take in part of that weight.", "The remaining notes are on the crystal's structure and ground state.", "In our tests on oxides, the gap in r²SCAN with a U missed measured ones by 0.5 eV on average, and was about as often too wide as too narrow.", "r²SCAN+U can choose the wrong magnetic order, or give one to a crystal that really has none."], "caution": "Some of these results are doubtful; see the notes after them.", "values": {"filled_shells": {"Ni 3d": {"electrons_per_atom": 8.0, "centre_eV": -3.06, "lower_mark_eV": -5.7, "upper_mark_eV": -0.9}, "P 3p": {"electrons_per_atom": 1.1, "centre_eV": -5.97, "lower_mark_eV": -10.3, "upper_mark_eV": -1.9}, "O 2p": {"electrons_per_atom": 5.0, "centre_eV": -3.24, "lower_mark_eV": -7.6, "upper_mark_eV": -0.7}}, "shares_within_0.3_eV_of_the_valence_band_top_percent": {"O 2p": 80, "Ni 3d": 16, "P 3p": 1, "the rest": 3}, "shares_within_0.3_eV_of_the_conduction_band_bottom_percent": {"O 2p": 55, "Ni 3d": 37, "P 3p": 1, "the rest": 6}, "shares_of_the_highest_filled_state_percent": {"O 2p": 80, "Ni 3d": 16, "P 3p": 1, "the rest": 3}, "shares_of_the_lowest_empty_state_percent": {"O 2p": 53, "Ni 3d": 39, "P 3p": 2, "the rest": 6}}, "structure": {"cell": {"a": 6.326, "b": 10.496, "c": 9.435}, "sites": [["Ni", "4a", 0, 0, 0], ["P", "4c", 0.25, 0.25, 0.075], ["P", "8e", 0.1362, 0.6329, 0.7872], ["O", "4d", 0.25, 0.75, 0.2092], ["O", "8e", 0.0916, 0.1908, 0.6846], ["O", "8e", 0.1135, 0.5243, 0.6844], ["O", "8e", 0.1507, 0.1523, 0.9809], ["O", "8e", 0.2425, 0.6004, 0.9221]], "relaxed_in": "r²SCAN+U (U = 2.4 eV on Ni)", "starting_structure": "a calculated one from the Alexandria database"}, "ground_state": {"method": "r²SCAN+U", "program": "our DFT code", "energy_above_hull_meV_per_atom": 48, "magnetic_order": "antiferromagnetic"}, "notes_on_the_results": {"notes": ["What a shell has below the lowest energy that is counted, as in the 2s bands of N, O and F, is left out, so its count can be short. That limit may run through a band here, so the marks and centres of P 3p may depend on it.", "The remaining notes are on the crystal's structure and ground state.", "The electrons with a U may settle in several states, and this is the lowest that a search found in this cell."]}, "run_times": {"this_property": ["Our DFT code, r²SCAN+U single point with density of states (52 atoms, 45 k-points, 324-point k-mesh for the density of states, spin-polarised): 3.6 min on 16 vCPUs (AMD EPYC)."]}}